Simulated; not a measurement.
{"formula": "SrPd3", "space_group": "R-3m", "property": "plasma frequency and Fermi velocity", "method": {"name": "r²SCAN", "program": "The DFT code and BoltzTraP2 26.3.1", "known_error": "In our tests on 28 metals, its plasma frequencies missed the measured ones by 13% in the median and were mostly too high, most of all in the magnets Fe and FeSn, at 1.7 and 2.6 times the measured."}, "notes": ["BoltzTraP2 interpolated the bands from 1794 irreducible k-points. The sums over the Fermi surface are at 300 K, without spin–orbit coupling. The plasma frequency is Drude's, unscreened. All electrons are taken to have one mean free path λ, which isn't calculated. Correlations that make electrons heavier are left out."], "structure": {"cell": {"a": 5.461, "c": 26.957}, "sites": [["Sr", "3a", 0, 0, 0], ["Sr", "6c", 0, 0, 0.1397], ["Pd", "3b", 0, 0, 0.5], ["Pd", "6c", 0, 0, 0.3326], ["Pd", "18h", 0.1662, 0.8338, 0.2502]], "relaxed_in": "r²SCAN", "starting_structure": "a calculated one from the Alexandria database"}, "values": {"plasma_frequency_eV": 2.75, "rms_fermi_velocity_1e5_m_per_s": 2.46, "resistivity_times_mean_free_path_1e-16_ohm_m2": 19.9, "lowest_plasma_frequency_eV": 2.11, "highest_plasma_frequency_eV": 3.02, "resistivity_times_mean_free_path_along_best_axis_1e-16_ohm_m2": 16.3, "resistivity_times_mean_free_path_along_worst_axis_1e-16_ohm_m2": 35.1}, "ground_state": {"method": "r²SCAN", "program": "dft", "energy_above_hull_meV_per_atom": 0, "magnetic_order": "none"}, "notes_on_the_results": {"notes": ["The plasma frequency is 3.02 eV in the ab plane and 2.11 along c, with a root mean square of 2.75. On their own k-mesh, these sums have 0.92 states per eV and atom at the Fermi level.", "The resistivity times λ is 16.3 × 10⁻¹⁶ Ω m² in the ab plane and 35.1 along c, with a harmonic mean of 19.9."]}, "run_times": {"this_property": ["r²SCAN single point with band energies (12 atoms, 196 k-points, bands at 48 k-points): 28 s on 4 vCPUs (AMD EPYC).", "r²SCAN single point with band energies, 10 runs (12 atoms, 196 k-points): from 13 s (bands at 98 k-points) to 36 s (bands at 320 k-points) on 16 vCPUs (AMD EPYC), summing to 4.0 min.", "BoltzTraP2, band interpolation and Boltzmann transport, 5 runs (12 atoms, 7 bands): from 4 s (48 irreducible k-points) to 18 s (1,794 irreducible k-points) on 4 vCPUs (Intel Xeon), summing to 35 s.", "Together these used 68 vCPU-minutes."]}}